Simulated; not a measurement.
{"formula": "Mo3SeCl7", "space_group": "Cm", "property": "magnetic ground state among collinear orders", "method": {"name": "r²SCAN+U+rVV10 (U = 2.7 eV on Mo)", "program": "dft", "known_error": "On oxides and halides with a U in our tests, it told rightly whether a magnet has a net moment or is an antiferromagnet in 158 of 184, missed measured ordered moments by 0.3 μB on average, and gave an order to 10 of 11 that really have none. Its competing phases and elements may have used any of our builds. Put on one zero, their energies agreed within 0.13 meV per atom in nine of ten, but about one magnetic run in fifty ended in another state."}, "notes": ["The moments are spins alone, and a site's is that within a sphere whose radius is about 0.4 of its atom's shortest bond. That holds only a third to three quarters of a 4d or 5d ion's spin.", "A label such as Mo1 counts that element's sites, in the structure's order."], "caution": "Some of these results are doubtful; see the notes after them.", "structure": {"cell": {"a": 12.433, "b": 6.778, "c": 8.576, "beta": 135.34}, "sites": [["Mo", "2a", 0, 0, 0], ["Mo", "4b", 0.2442, 0.2096, 0.0066], ["Se", "2a", 0.0166, 0, 0.717], ["Cl", "2a", 0.4607, 0, 0.272], ["Cl", "2a", 0.5686, 0, 0.794], ["Cl", "2a", 0.9403, 0, 0.2313], ["Cl", "4b", 0.203, 0.2445, 0.2473], ["Cl", "4b", 0.3001, 0.2425, 0.7821]], "relaxed_in": "r²SCAN+U+rVV10 (U = 2.7 eV on Mo)", "starting_structure": "a calculated one from the Alexandria database"}, "values": {"magnetic_order": "antiferromagnetic", "kind_of_order_is_decided_in_this_method": true, "net_moment_μB_per_formula_unit": 0.0, "site_moments_μB": {"Mo1": [2.03, -2.03], "Mo2": [0.07, -0.07], "Se": [0.08, -0.08], "Cl1": [0.06, -0.06], "Cl2": [0.03, -0.03]}, "list_of_orders_from_another_structure_or_filling": [{"order": "parallel spins", "energy_meV_per_magnetic_atom": 0}, {"order": "spins opposed in all of the Mo1–Mo1 pairs at 6.78 Å, half at 6.93 Å and half at 7.07 Å", "energy_meV_per_magnetic_atom": 187}, {"order": "spins opposed in none of the Mo1–Mo1 pairs at 6.78 Å, none at 6.93 Å and all at 7.07 Å", "energy_meV_per_magnetic_atom": 187}, {"order": "the ground state's order (spins opposed in none of the Mo1–Mo1 pairs at 6.78 Å, all at 6.93 Å and all at 7.07 Å)", "energy_meV_per_magnetic_atom": 187}]}, "ground_state": {"method": "r²SCAN+U+rVV10", "program": "dft", "energy_above_hull_meV_per_atom": 165}, "notes_on_the_results": {"notes": ["By their coarse meshes of k-points, the list's energies can be several meV off.", "The runs in the list of orders had another structure, spin state or filling of the orbitals than the ground state, so their energies don't measure the coupling of its spins.", "The crystal's relaxation moved far from the starting structure.", "Started from a learned potential's guess instead, DFT relaxes the crystal into another form, with space group Cm and 24.34 Å³ per atom, which is 151 meV per atom lower. That form is antiferromagnetic, with moments of up to 2.16 μB within atomic spheres.", "Another structure of this formula, one from Alexandria in space group Cm too but with its atoms arranged differently, lies 151 meV per atom below the crystal.", "Spins are parallel out to 6.78 Å, and opposed in all of the Mo1–Mo1 pairs at 6.92 Å and in all at 7.08 Å. The spins form alternating (100) layers, 4.4 Å apart. With its spins parallel, the net moment is 3.00 μB per formula unit, which counts the spin outside the spheres too.", "This is the lowest state found from 11 collinear starts. The list's distances and energies, per magnetic atom, are from rougher runs with fewer k-points, on the structure relaxed from parallel spins. With the two compared states relaxed and with the full k-points, this state lies 35 meV per magnetic atom below parallel spins. The list leaves out further states, from +187 up. The atoms that count as magnetic here are 1/3 of the Mo.", "The electrons with a U may settle in several states, and this is the lowest that a search found in this cell.", "The gap in r²SCAN+U+rVV10 may be too narrow, but a U on Mo or W can also open a gap in a crystal that is really a metal."]}}